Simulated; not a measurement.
{"formula": "La4AuGaO", "space_group": "Cmcm", "property": "optical response and colour of a metal", "method": {"name": "r²SCAN", "program": "dft", "known_error": "In our tests on 21 metals, its reflectance near 633 nm missed the measured one by 4 percentage points in the median, but by 19 to 28 in copper, TiN and AuAl₂, and in an earlier test by 38 in VN."}, "notes": ["The spectrum is that of independent particles, without local fields or spin–orbit coupling. The free electrons' damping isn't calculated, but taken as 0.1 eV. The transitions between bands are smeared by 0.1 eV, and their lifetimes, which would smooth peaks and dips, are left out.", "A reflectance is a flat surface's at normal incidence, and the colour is that of its mirror reflection in daylight. They and ε are means over polarisations. The film is free-standing and has that mean ε, and the sunlight is AM1.5G. The sphere is far smaller than the wavelength, and a value for a range is a mean over photon energy. The dip is the lowest clear local minimum from 390 to 750 nm, and its place is only rough.", "r²SCAN misplaces the f levels of La, so the transitions from or to them are unreliable."], "caution": "Some of these results are doubtful; see the notes after them.", "values": {"unscreened_plasma_energy_of_free_electrons_eV": null, "polarisation_of_plasmon_and_onset": "none, as they are those of the mean ε", "lowest_plasmon_eV": null, "interband_onset_eV": null, "reflectance_percent": {"450 nm": 52, "550 nm": 50, "633 nm": 54, "650 nm": 54}, "permittivity_at_633_nm": {"ε1": -2.0, "ε2": 17}, "dip_in_reflectance": {"wavelength_nm": 540, "reflectance_percent": 50}, "interband_ε2": {"0.5 eV": 46, "0.75 eV": 41, "1 eV": 36, "1.25 eV": 34, "1.5 eV": 24, "2 eV": 17, "3 eV": 7.9, "5 eV": 4.6}, "plasmonic_quality_−ε1/ε2_at_633_nm": 0.12, "colour_CIELAB": {"L*": 77, "a*": 2, "b*": 0, "C*": 2}, "sunlight_absorbed_by_an_opaque_piece_percent": 45, "daylight_through_a_10_nm_film_percent": 29, "width_of_hyperbolic_range_eV": 0.0, "absorption_of_a_small_sphere_in_water_um2_per_um3": {"400 to 700 nm": 22, "700 to 1350 nm": 5.2}, "mean_interband_ε2_from_800_to_2500_nm": 37}, "structure": {"cell": {"a": 7.077, "b": 15.329, "c": 7.072}, "sites": [["La", "4c", 0, 0.065, 0.25], ["La", "4c", 0, 0.4322, 0.25], ["La", "8d", 0.25, 0.25, 0], ["Au", "4c", 0, 0.8798, 0.25], ["Ga", "4c", 0, 0.6266, 0.25], ["O", "4c", 0, 0.2536, 0.25]], "relaxed_in": "r²SCAN", "starting_structure": "a calculated one from the Alexandria database"}, "ground_state": {"method": "r²SCAN", "program": "dft", "energy_above_hull_meV_per_atom": 49, "magnetic_order": "none"}, "notes_on_the_results": {"notes": ["In this method it is a semimetal, whose few free carriers depend on how the Fermi level is smeared. Their plasma energy comes out about 1.0 eV (0.9 along a, 1.1 along b and 0.9 along c), which is too rough to count as a value, and the plasmon gets none either.", "Up to 8 eV, the mean ε₂ of the transitions between bands has local peaks of 50 at 0.6 eV and 6.4 at 5.5 eV. It is already over 1 at 0.3 eV, the lowest energy that is looked at, so no onset is given.", "At 633 nm, by axis, ε is −3.0 + 16i along a, 0.78 + 18i along b and −3.9 + 18i along c. Depending on the polarisation, it reflects 54% along a, 52% along b and 56% along c, a contrast of 5 points by the unrounded values.", "Between 0.5 and 5 eV, a small sphere of it in water absorbs with its most prominent peak at 4.64 eV, where its cross-section for each volume is 68 μm² per μm³ and ε is −0.10 + 4.5i for the polarisation that absorbs most. The sphere's plasmon needs ε₁ near −3.5 and a small ε₂.", "From 1.60 eV to 2.32 eV, ε₁ is negative for one polarisation and positive for another, and that is the widest of several such stretches. But to count as hyperbolic it has to be larger in size than ε₂ in both, and no such range is 0.05 eV wide. Within that stretch it comes nearest at 1.84 eV, where ε is −4.2 + 17i along a, 1.5 + 18i along b and −3.0 + 20i along c."]}, "run_times": {"this_property": ["r²SCAN single point with independent-particle optics (14 atoms, 144 k-points, 36-point k-mesh for the optics, 284 bands, k·p interpolation between the k-points): 5.5 min on 4 vCPUs (Intel Xeon)."]}}